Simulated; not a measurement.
{"series": "Responses to fields and strains: AlN with n Nd on cation sites, in a cell of 48 formula units, stress-free", "what_changes": "the number n", "about": "These values are gathered from the members' own records, and the series may have further members that aren't given here. A pair of members is compared in the methods that have both. The methods disagree on it if two put it in opposite orders, each by more than any stated margin, and it's otherwise too close to tell if one is within that margin. Signs are counted likewise. A percentage is null where the mean size is within the margin. Agreement between methods doesn't show that they're right.", "quantities": [{"quantity": "the wurtzite phase's static permittivity along c", "methods_and_checks": ["DFT, for one domain at 0 K, from structures that the learned potential PET-MAD proposed. Each functional has its own relaxations. Against measurements, the static permittivity of stress-free cells in r²SCAN+rVV10 had errors of −35 to +15% (9 values) in AlN and its alloys."], "members": [{"member": "n = 0 (Al48N48)", "r²SCAN+rVV10": 9.15, "r²SCAN": 9.17, "PBEsol": 9.79, "LDA": 9.53, "HSE06": 9.15}, {"member": "n = 2 (Al46Nd2N48)", "r²SCAN+rVV10": 9.88, "r²SCAN": 9.91, "PBEsol": 10.54, "LDA": 10.28, "HSE06": 9.83}, {"member": "n = 4 (Al44Nd4N48)", "r²SCAN+rVV10": 10.64, "r²SCAN": 10.67, "PBEsol": 11.34, "LDA": 11.06, "HSE06": 10.57}, {"member": "n = 8 (Al40Nd8N48)", "r²SCAN+rVV10": 12.0, "r²SCAN": 12.07, "PBEsol": 12.77, "LDA": 12.45, "HSE06": 11.9}, {"member": "n = 12 (Al36Nd12N48)", "r²SCAN+rVV10": 13.58, "r²SCAN": 13.67, "PBEsol": 14.38, "LDA": 14.06, "HSE06": 13.37}, {"member": "n = 16 (Al32Nd16N48)", "r²SCAN+rVV10": 15.17, "r²SCAN": 15.35, "PBEsol": 15.88, "LDA": 15.44, "HSE06": 15.31}], "agreement": {"margin": 0.05, "all methods": {"on_each_member's_sign": {"agree": 6, "disagree": 0}, "on_each_pair's_order": {"agree": 15, "disagree": 0}}, "r²SCAN against r²SCAN+rVV10": {"on_each_member's_sign": {"agree": 6, "disagree": 0}, "on_each_pair's_order": {"agree": 15, "disagree": 0}, "mean_difference": 0.07, "mean_absolute_difference_as_percent_of_the_mean_size": 0.6, "mean_absolute_difference_in_changes_between_members_as_percent_of_their_mean_size": 2.4}, "PBEsol against r²SCAN+rVV10": {"on_each_member's_sign": {"agree": 6, "disagree": 0}, "on_each_pair's_order": {"agree": 15, "disagree": 0}, "mean_difference": 0.713, "mean_absolute_difference_as_percent_of_the_mean_size": 6.1, "mean_absolute_difference_in_changes_between_members_as_percent_of_their_mean_size": 2.7}, "LDA against r²SCAN+rVV10": {"on_each_member's_sign": {"agree": 6, "disagree": 0}, "on_each_pair's_order": {"agree": 15, "disagree": 0}, "mean_difference": 0.4, "mean_absolute_difference_as_percent_of_the_mean_size": 3.4, "mean_absolute_difference_in_changes_between_members_as_percent_of_their_mean_size": 3.0}, "HSE06 against r²SCAN+rVV10": {"on_each_member's_sign": {"agree": 6, "disagree": 0}, "on_each_pair's_order": {"agree": 15, "disagree": 0}, "mean_difference": -0.0483, "mean_absolute_difference_as_percent_of_the_mean_size": 0.8, "mean_absolute_difference_in_changes_between_members_as_percent_of_their_mean_size": 4.9}}}, {"quantity": "the wurtzite phase's e33, in C/m²", "methods_and_checks": ["DFT, for one domain at 0 K, from structures that the learned potential PET-MAD proposed. Each functional has its own relaxations. Against measurements, the constants e of stress-free cells in r²SCAN+rVV10 had errors of −13 to +24% (14 values) in AlN and its alloys."], "members": [{"member": "n = 0 (Al48N48)", "r²SCAN+rVV10": 1.51, "r²SCAN": 1.46, "PBEsol": 1.59, "LDA": 1.64, "HSE06": 1.53}, {"member": "n = 2 (Al46Nd2N48)", "r²SCAN+rVV10": 1.52, "r²SCAN": 1.47, "PBEsol": 1.61, "LDA": 1.67, "HSE06": 1.54}, {"member": "n = 4 (Al44Nd4N48)", "r²SCAN+rVV10": 1.52, "r²SCAN": 1.47, "PBEsol": 1.63, "LDA": 1.69, "HSE06": 1.55}, {"member": "n = 8 (Al40Nd8N48)", "r²SCAN+rVV10": 1.32, "r²SCAN": 1.27, "PBEsol": 1.47, "LDA": 1.52, "HSE06": 1.36}, {"member": "n = 12 (Al36Nd12N48)", "r²SCAN+rVV10": 1.39, "r²SCAN": 1.35, "PBEsol": 1.55, "LDA": 1.59, "HSE06": 1.43}, {"member": "n = 16 (Al32Nd16N48)", "r²SCAN+rVV10": 1.46, "r²SCAN": 1.4, "PBEsol": 1.63, "LDA": 1.68, "HSE06": 1.5}], "agreement": {"margin": 0.015, "all methods": {"on_each_member's_sign": {"agree": 6, "disagree": 0}, "on_each_pair's_order": {"agree": 9, "disagree": 2, "too_close_to_tell": 4}}, "r²SCAN against r²SCAN+rVV10": {"on_each_member's_sign": {"agree": 6, "disagree": 0}, "on_each_pair's_order": {"agree": 12, "disagree": 0, "too_close_to_tell": 3}, "mean_difference": -0.05, "mean_absolute_difference_as_percent_of_the_mean_size": 3.4, "mean_absolute_difference_in_changes_between_members_as_percent_of_their_mean_size": 6.9}, "PBEsol against r²SCAN+rVV10": {"on_each_member's_sign": {"agree": 6, "disagree": 0}, "on_each_pair's_order": {"agree": 9, "disagree": 2, "too_close_to_tell": 4}, "mean_difference": 0.127, "mean_absolute_difference_as_percent_of_the_mean_size": 8.7, "mean_absolute_difference_in_changes_between_members_as_percent_of_their_mean_size": 48.6}, "LDA against r²SCAN+rVV10": {"on_each_member's_sign": {"agree": 6, "disagree": 0}, "on_each_pair's_order": {"agree": 9, "disagree": 1, "too_close_to_tell": 5}, "mean_difference": 0.178, "mean_absolute_difference_as_percent_of_the_mean_size": 12.3, "mean_absolute_difference_in_changes_between_members_as_percent_of_their_mean_size": 43.8}, "HSE06 against r²SCAN+rVV10": {"on_each_member's_sign": {"agree": 6, "disagree": 0}, "on_each_pair's_order": {"agree": 12, "disagree": 0, "too_close_to_tell": 3}, "mean_difference": 0.0317, "mean_absolute_difference_as_percent_of_the_mean_size": 2.2, "mean_absolute_difference_in_changes_between_members_as_percent_of_their_mean_size": 11.8}}}, {"quantity": "the wurtzite phase's d33 with its plane clamped, in pm/V", "methods_and_checks": ["DFT, for one domain at 0 K, from structures that the learned potential PET-MAD proposed. Each functional has its own relaxations. Against measurements, the constants d of stress-free cells in r²SCAN+rVV10 had errors of −22 to +28% (9 values) in AlN and its alloys."], "members": [{"member": "n = 0 (Al48N48)", "r²SCAN+rVV10": 3.92, "r²SCAN": 3.81, "PBEsol": 4.48, "LDA": 4.43, "HSE06": 4.02}, {"member": "n = 2 (Al46Nd2N48)", "r²SCAN+rVV10": 4.21, "r²SCAN": 4.09, "PBEsol": 4.85, "LDA": 4.81, "HSE06": 4.33}, {"member": "n = 4 (Al44Nd4N48)", "r²SCAN+rVV10": 4.47, "r²SCAN": 4.34, "PBEsol": 5.25, "LDA": 5.18, "HSE06": 4.64}, {"member": "n = 8 (Al40Nd8N48)", "r²SCAN+rVV10": 4.24, "r²SCAN": 4.1, "PBEsol": 5.16, "LDA": 5.07, "HSE06": 4.46}, {"member": "n = 12 (Al36Nd12N48)", "r²SCAN+rVV10": 5.01, "r²SCAN": 4.92, "PBEsol": 6.05, "LDA": 5.91, "HSE06": 5.26}, {"member": "n = 16 (Al32Nd16N48)", "r²SCAN+rVV10": 6.11, "r²SCAN": 5.91, "PBEsol": 7.35, "LDA": 7.15, "HSE06": 6.41}], "agreement": {"margin": 0.05, "all methods": {"on_each_member's_sign": {"agree": 6, "disagree": 0}, "on_each_pair's_order": {"agree": 14, "disagree": 0, "too_close_to_tell": 1}}, "r²SCAN against r²SCAN+rVV10": {"on_each_member's_sign": {"agree": 6, "disagree": 0}, "on_each_pair's_order": {"agree": 14, "disagree": 0, "too_close_to_tell": 1}, "mean_difference": -0.132, "mean_absolute_difference_as_percent_of_the_mean_size": 2.8, "mean_absolute_difference_in_changes_between_members_as_percent_of_their_mean_size": 4.8}, "PBEsol against r²SCAN+rVV10": {"on_each_member's_sign": {"agree": 6, "disagree": 0}, "on_each_pair's_order": {"agree": 14, "disagree": 0, "too_close_to_tell": 1}, "mean_difference": 0.863, "mean_absolute_difference_as_percent_of_the_mean_size": 18.5, "mean_absolute_difference_in_changes_between_members_as_percent_of_their_mean_size": 34.9}, "LDA against r²SCAN+rVV10": {"on_each_member's_sign": {"agree": 6, "disagree": 0}, "on_each_pair's_order": {"agree": 14, "disagree": 0, "too_close_to_tell": 1}, "mean_difference": 0.765, "mean_absolute_difference_as_percent_of_the_mean_size": 16.4, "mean_absolute_difference_in_changes_between_members_as_percent_of_their_mean_size": 27.0}, "HSE06 against r²SCAN+rVV10": {"on_each_member's_sign": {"agree": 6, "disagree": 0}, "on_each_pair's_order": {"agree": 14, "disagree": 0, "too_close_to_tell": 1}, "mean_difference": 0.193, "mean_absolute_difference_as_percent_of_the_mean_size": 4.1, "mean_absolute_difference_in_changes_between_members_as_percent_of_their_mean_size": 10.6}}}, {"quantity": "the wurtzite phase's thickness coupling kt², in %", "methods_and_checks": ["DFT, for one domain at 0 K, from structures that the learned potential PET-MAD proposed. Each functional has its own relaxations. Against measurements, the coupling of stress-free cells in r²SCAN+rVV10 had errors of −4 to +94% (7 values) in AlN and its alloys."], "members": [{"member": "n = 0 (Al48N48)", "r²SCAN+rVV10": 6.8, "r²SCAN": 6.4, "PBEsol": 7.6, "LDA": 7.9, "HSE06": 7.1}, {"member": "n = 2 (Al46Nd2N48)", "r²SCAN+rVV10": 6.8, "r²SCAN": 6.4, "PBEsol": 7.7, "LDA": 8.1, "HSE06": 7.1}, {"member": "n = 4 (Al44Nd4N48)", "r²SCAN+rVV10": 6.7, "r²SCAN": 6.3, "PBEsol": 7.9, "LDA": 8.2, "HSE06": 7.2}, {"member": "n = 8 (Al40Nd8N48)", "r²SCAN+rVV10": 5.0, "r²SCAN": 4.6, "PBEsol": 6.3, "LDA": 6.5, "HSE06": 5.4}, {"member": "n = 12 (Al36Nd12N48)", "r²SCAN+rVV10": 5.5, "r²SCAN": 5.2, "PBEsol": 6.9, "LDA": 7.0, "HSE06": 6.0}, {"member": "n = 16 (Al32Nd16N48)", "r²SCAN+rVV10": 6.2, "r²SCAN": 5.8, "PBEsol": 7.9, "LDA": 8.1, "HSE06": 6.6}], "agreement": {"margin": 0.15, "all methods": {"on_each_member's_sign": {"agree": 6, "disagree": 0}, "on_each_pair's_order": {"agree": 9, "disagree": 2, "too_close_to_tell": 4}}, "r²SCAN against r²SCAN+rVV10": {"on_each_member's_sign": {"agree": 6, "disagree": 0}, "on_each_pair's_order": {"agree": 12, "disagree": 0, "too_close_to_tell": 3}, "mean_difference": -0.383, "mean_absolute_difference_as_percent_of_the_mean_size": 6.2, "mean_absolute_difference_in_changes_between_members_as_percent_of_their_mean_size": 3.7}, "PBEsol against r²SCAN+rVV10": {"on_each_member's_sign": {"agree": 6, "disagree": 0}, "on_each_pair's_order": {"agree": 9, "disagree": 2, "too_close_to_tell": 4}, "mean_difference": 1.22, "mean_absolute_difference_as_percent_of_the_mean_size": 19.7, "mean_absolute_difference_in_changes_between_members_as_percent_of_their_mean_size": 45.5}, "LDA against r²SCAN+rVV10": {"on_each_member's_sign": {"agree": 6, "disagree": 0}, "on_each_pair's_order": {"agree": 9, "disagree": 1, "too_close_to_tell": 5}, "mean_difference": 1.47, "mean_absolute_difference_as_percent_of_the_mean_size": 23.8, "mean_absolute_difference_in_changes_between_members_as_percent_of_their_mean_size": 34.3}, "HSE06 against r²SCAN+rVV10": {"on_each_member's_sign": {"agree": 6, "disagree": 0}, "on_each_pair's_order": {"agree": 12, "disagree": 0, "too_close_to_tell": 3}, "mean_difference": 0.4, "mean_absolute_difference_as_percent_of_the_mean_size": 6.5, "mean_absolute_difference_in_changes_between_members_as_percent_of_their_mean_size": 11.9}}}, {"quantity": "the wurtzite phase's C33, in GPa", "methods_and_checks": ["DFT, for one domain at 0 K, from structures that the learned potential PET-MAD proposed. Each functional has its own relaxations. Against measurements, the stiffness of stress-free cells in r²SCAN+rVV10 had errors of −16 to +14% (19 values) in AlN and its alloys."], "members": [{"member": "n = 0 (Al48N48)", "r²SCAN+rVV10": 384.0, "r²SCAN": 384.0, "PBEsol": 354.0, "LDA": 371.0, "HSE06": 381.0}, {"member": "n = 2 (Al46Nd2N48)", "r²SCAN+rVV10": 360.0, "r²SCAN": 360.0, "PBEsol": 331.0, "LDA": 347.0, "HSE06": 356.0}, {"member": "n = 4 (Al44Nd4N48)", "r²SCAN+rVV10": 339.0, "r²SCAN": 338.0, "PBEsol": 311.0, "LDA": 326.0, "HSE06": 335.0}, {"member": "n = 8 (Al40Nd8N48)", "r²SCAN+rVV10": 311.0, "r²SCAN": 309.0, "PBEsol": 284.0, "LDA": 299.0, "HSE06": 305.0}, {"member": "n = 12 (Al36Nd12N48)", "r²SCAN+rVV10": 277.0, "r²SCAN": 274.0, "PBEsol": 256.0, "LDA": 270.0, "HSE06": 272.0}, {"member": "n = 16 (Al32Nd16N48)", "r²SCAN+rVV10": 239.0, "r²SCAN": 237.0, "PBEsol": 222.0, "LDA": 234.0, "HSE06": 234.0}], "agreement": {"margin": 1.5, "all methods": {"on_each_member's_sign": {"agree": 6, "disagree": 0}, "on_each_pair's_order": {"agree": 15, "disagree": 0}}, "r²SCAN against r²SCAN+rVV10": {"on_each_member's_sign": {"agree": 6, "disagree": 0}, "on_each_pair's_order": {"agree": 15, "disagree": 0}, "mean_difference": -1.33, "mean_absolute_difference_as_percent_of_the_mean_size": 0.4, "mean_absolute_difference_in_changes_between_members_as_percent_of_their_mean_size": 2.2}, "PBEsol against r²SCAN+rVV10": {"on_each_member's_sign": {"agree": 6, "disagree": 0}, "on_each_pair's_order": {"agree": 15, "disagree": 0}, "mean_difference": -25.3, "mean_absolute_difference_as_percent_of_the_mean_size": 8.0, "mean_absolute_difference_in_changes_between_members_as_percent_of_their_mean_size": 9.0}, "LDA against r²SCAN+rVV10": {"on_each_member's_sign": {"agree": 6, "disagree": 0}, "on_each_pair's_order": {"agree": 15, "disagree": 0}, "mean_difference": -10.5, "mean_absolute_difference_as_percent_of_the_mean_size": 3.3, "mean_absolute_difference_in_changes_between_members_as_percent_of_their_mean_size": 5.9}, "HSE06 against r²SCAN+rVV10": {"on_each_member's_sign": {"agree": 6, "disagree": 0}, "on_each_pair's_order": {"agree": 15, "disagree": 0}, "mean_difference": -4.5, "mean_absolute_difference_as_percent_of_the_mean_size": 1.4, "mean_absolute_difference_in_changes_between_members_as_percent_of_their_mean_size": 1.9}}}]}